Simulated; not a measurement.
{"formula": "K2SrCdP2", "space_group": "Pmc2_1", "property": "refractive index and optical absorption", "method": {"name": "r²SCAN+rVV10 by independent particles, moved to HSE06's gap, without excitons, local fields, phonons or spin–orbit coupling", "program": "dft", "known_error": "In our tests on 54 crystals with direct gaps over 1.2 eV, it missed the refractive index measured below the gap by 3% on average, while Abbe numbers were about a quarter too high, and absorption near the edge was often only half the measured."}, "notes": ["The onsets share the error of HSE06's gap. In our tests on 150 semiconductors to which it gave 1 to 4 eV, HSE06 missed the measured gap by 0.3 eV on average, and was up to about 1 eV too narrow in ionic ones."], "caution": "Some of these results are doubtful; see the notes after them.", "values": {"refractive_index_at_long_wavelengths": 2.73, "electronic_permittivity": 7.45, "refractive_index_at_589_nm": 3.14, "refractive_index_at_589_nm_by_polarisation": {"along a": 3.17, "along b": 3.09, "along c": 3.16}, "birefringence_at_long_wavelengths": 0.072, "birefringence_at_589_nm": 0.078, "abbe_number": null, "onset_of_direct_absorption_at_1_per_μm_eV": 1.37, "onset_above_band_gap_eV": 0.06, "onset_of_direct_absorption_at_10_per_μm_eV": 2.54, "direct_absorption_at_589_nm_per_μm": 4.9, "efficiency_of_an_ideal_solar_cell_0.5_μm_thick_by_direct_absorption_percent": 30.3}, "structure": {"cell": {"a": 4.55, "b": 9.172, "c": 7.621}, "sites": [["K", "2a", 0, 0.1636, 0], ["K", "2b", 0.5, 0.0778, 0.3176], ["Sr", "2a", 0, 0.4472, 0.3489], ["Cd", "2b", 0.5, 0.3213, 0.6868], ["P", "2a", 0, 0.1849, 0.5935], ["P", "2b", 0.5, 0.3957, 0.0551]], "relaxed_in": "r²SCAN+rVV10", "starting_structure": "a calculated one, made by putting other elements into a structure from the Materials Project or the Crystallography Open Database and relaxing it with the learned potential PET-OMat"}, "ground_state": {"method": "r²SCAN+rVV10", "program": "dft", "energy_above_hull_meV_per_atom": 0, "magnetic_order": "none"}, "notes_on_the_results": {"notes": ["Every transition is moved up by 0.30 eV, which makes the least direct gap 1.31 eV, as in HSE06. That is also its band gap.", "The transition across r²SCAN+rVV10's least direct gap, at Γ, is allowed: its Kane energy 2|p|²/m is 2.70 eV, as a mean over polarisations (3.7 along a, 0.00 along b and 4.4 along c). That is summed over the 2 transitions within about 0.03 eV of the lowest.", "Some polarisation reaches 1 per μm at 1.34 eV, and at 1.59 eV all of them do, a spread of 0.25 eV. By axis, it is first reached at 1.34 eV along a, 1.59 eV along b and 1.34 eV along c.", "Up to 8 eV, the mean ε₂, smoothed by 0.1 eV, has peaks of 11 at 3.4 eV and 11 at 4.4 eV.", "Light of 589 nm lies above the direct gap, so the index there is the real part of a complex one, which we haven't tested and which can change fast with the wavelength. The mean index rises by 0.3739 from 656 to 486 nm, for an Abbe number of 5.7, which doesn't count, since the crystal absorbs at or near those wavelengths.", "Sunlight (AM1.5G) offers 35.6 mA/cm² above the band gap of 1.31 eV, of which a film 500 nm thick on a mirror, with no reflection at its front, absorbs 32.5. With only the radiative loss of a perfect absorber with that gap, a film's efficiency would be 30.3%.", "The remaining notes are on the crystal's structure and ground state.", "At its size, the gap in r²SCAN+rVV10 is typically 20 to 40% too narrow, by our tests, and can be under half the real one."]}, "run_times": {"this_property": ["HSE06 single point with band energies (12 atoms, 54 k-points, bands at 3 k-points): 40 s on 16 vCPUs (Intel Xeon).", "r²SCAN+rVV10 single point with independent-particle optics (12 atoms, 108 k-points, 126 bands, k·p interpolation between the k-points): 3.1 min on 4 vCPUs (Intel Xeon).", "r²SCAN+rVV10 single point with independent-particle optics (12 atoms, 108 k-points, 1 k-point for the optics, 29 empty bands): 90 s on 4 vCPUs (Intel Xeon).", "Together these used 29 vCPU-minutes."]}}